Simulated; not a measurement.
{"material": "amorphous Si₄₂Al₃₄Sr₂₄ oxide", "nominal_atomic_percent": {"Al": 13.13, "O": 61.39, "Si": 16.22, "Sr": 9.27}, "how_its_cells_were_made": "The learned potential PET-MAD-S 1.6 cooled 6 melts of about 99 atoms (starting temperature 3900 to 4400 K) at 86 to 96 K/ps, with its pressure corrected to DFT's, to 45% of their starting temperature, and then to 300 K in a few ps. VASP, in r²SCAN+rVV10 without spin, then relaxed each glass's atoms and volume at 0 K. Springs kept the hot anions from pairing. So fast a quench leaves more disorder than a real glass has, and the composition may really crystallise or unmix.", "cell": "Number 2 of 6. One cell's values scatter about the glass's.", "atoms_in_the_cell": {"Al": 12, "O": 59, "Si": 16, "Sr": 9}, "structure": {"method": "A learned potential's quench, last relaxed in r²SCAN+rVV10 by our DFT code.", "cubic_cell_side_angstrom": 10.923, "positions_angstrom": {"Al": [[7.01, 0.32, 4.64], [1.95, 9.98, 5.5], [1.65, 7.72, 1.14], [9.34, 6.98, 4.56], [5.08, 7.83, 1.02], [3.43, 9.3, 3.14], [0.73, 1.68, 0.39], [9.3, 2.09, 4.78], [0.81, 4.37, 10.45], [9.94, 6.36, 1.48], [4.86, 1.0, 10.12], [0.39, 6.98, 9.2]], "O": [[10.22, 6.0, 3.32], [9.32, 9.47, 7.06], [9.26, 6.58, 6.23], [1.75, 6.29, 2.32], [1.86, 9.79, 3.76], [4.97, 3.36, 4.46], [7.24, 3.08, 10.09], [3.69, 4.87, 9.02], [1.0, 5.23, 8.84], [4.58, 9.37, 4.47], [6.93, 4.39, 2.98], [0.25, 1.88, 4.8], [2.37, 3.99, 0.21], [9.6, 6.81, 8.98], [1.74, 9.56, 0.89], [10.13, 0.71, 0.38], [10.75, 7.87, 1.43], [5.13, 7.47, 10.25], [1.25, 4.09, 3.56], [10.54, 5.02, 0.57], [3.25, 0.08, 6.14], [7.74, 6.79, 3.84], [7.18, 7.1, 7.87], [2.32, 1.08, 0.22], [8.36, 4.83, 7.97], [1.18, 6.32, 4.99], [2.25, 3.5, 7.21], [3.5, 8.04, 1.86], [6.02, 9.29, 1.18], [5.71, 1.06, 0.7], [8.2, 5.96, 1.32], [0.23, 2.78, 10.05], [9.28, 2.99, 6.31], [6.15, 0.76, 8.96], [3.84, 6.42, 4.74], [3.94, 10.65, 1.98], [0.7, 8.35, 8.14], [2.73, 6.21, 7.15], [0.74, 1.92, 2.12], [8.76, 1.24, 8.99], [5.01, 9.15, 7.11], [10.81, 10.73, 8.92], [4.08, 2.44, 9.56], [0.63, 10.51, 6.5], [9.65, 3.05, 3.3], [2.45, 8.4, 6.04], [3.94, 10.35, 10.22], [8.95, 0.3, 4.9], [7.44, 2.18, 4.49], [7.1, 4.47, 5.63], [1.64, 7.17, 10.4], [5.75, 6.56, 2.09], [6.54, 0.17, 3.0], [5.71, 0.51, 5.8], [8.63, 9.74, 10.2], [4.91, 4.35, 0.42], [9.8, 8.7, 4.5], [6.96, 2.68, 7.52], [7.35, 9.46, 5.26]], "Si": [[6.53, 3.55, 4.35], [4.67, 10.18, 5.92], [10.84, 9.66, 7.68], [2.6, 6.86, 5.63], [7.16, 5.98, 2.57], [2.92, 10.58, 0.57], [9.5, 0.07, 9.93], [7.97, 3.76, 6.83], [3.78, 3.85, 10.35], [8.92, 9.66, 5.48], [0.91, 5.69, 3.53], [0.34, 2.73, 3.43], [7.28, 1.94, 8.98], [2.41, 4.87, 8.0], [5.68, 10.76, 1.73], [8.65, 6.45, 7.73]], "Sr": [[3.9, 4.84, 2.63], [0.32, 2.05, 7.52], [8.76, 3.18, 0.98], [6.65, 9.16, 9.13], [6.5, 5.48, 9.92], [6.0, 7.37, 5.6], [4.38, 2.36, 6.7], [10.68, 10.07, 2.42], [3.3, 8.26, 8.74]]}}, "density": {"method": "The volume that VASP's r²SCAN+rVV10 gave after the learned potential's quench.", "known_error": "It was 4% from the measured density (root mean square) in 45 oxide glasses and dense films.", "g_per_cm3": 3.19}, "thermal_conductivity": {"method": "Calculated by the harmonic theory of Allen and Feldman, in r²SCAN+rVV10 without spin, by our plane-wave PAW DFT code. That relaxed the cell's atoms again at its volume, to 0.003 eV/Å, and found its force constants by perturbation theory, at 500 eV and Γ. They were interpolated to 4×4×4 wavevectors, with the long-ranged forces of the Born charges. A mode's diffusivity sums its couplings to the others by the heat flux, and we gave that sum's delta function a Gaussian's standard deviation of 1.4 meV, which is four spacings of the lower half of the modes. The modes have Bose–Einstein statistics, and the structure is frozen at every temperature. Anharmonicity, the long free paths of sound waves, any electrons' heat and a film's interfaces are left out.", "known_error": "It usually reads low, and it failed its check on films. For about 55 bulk oxide glasses at room temperature, it gave a median 0.8 of the measured value, and 0.65 to 1.1 for eight in ten. About a quarter of those were measured as diffusivities, which we multiplied by our own heat capacities. For 19 oxide and nitride films the median was 0.8 too, but that range was 0.5 to 1.6, and it predicted the changes between one laboratory's films no better than assuming none. In–Zn and In–Ga–Zn oxides read 0.45 to 0.75, and no oxide of Hf or Zr could be checked. Other temperatures are nearly unchecked, and the cold values can be much lower still, as Si₃N₄'s was at 100 K.", "at_300_k_w_per_m_k": 0.79, "along_x_y_and_z_at_300_k_w_per_m_k": [0.731, 0.859, 0.78], "by_temperature_w_per_m_k": {"100 K": 0.393, "150 K": 0.549, "200 K": 0.657, "250 K": 0.734, "300 K": 0.79, "400 K": 0.865, "500 K": 0.91, "600 K": 0.939}}, "dielectric_response": {"method": "Perturbation theory in r²SCAN+rVV10 by our DFT code, on a shifted 2×2×2 mesh, with the ions' part from the harmonic modes at Γ. One soft mode can dominate that part in a cell.", "known_error": "These weren't themselves checked against measurements. In 356 oxide cells both constants were a median 2% above those of a method in VASP, whose static constant erred by about 25% against measured oxides. That one was 1.6 to 1.8 times too high for five of nine films with much La or Zr, and only 0.4 to 0.6 of the four highest measured constants, those of Nb₂O₅, SrTa₂O₆, LaLuO₃ and a bismuth borate.", "electronic_dielectric_constant": 2.58, "static_dielectric_constant": 7.55, "mean_born_charges_e": {"Al": 2.67, "O": -1.74, "Si": 3.04, "Sr": 2.46}}, "run_times": ["r²SCAN+rVV10 relaxation, perturbation theory with a field and Allen–Feldman sums in our DFT code (96 atoms): 355 s on 16 vCPUs (AMD EPYC)."]}